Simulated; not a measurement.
{"formula": "CuAu6In2", "space_group": "P4_2/mnm", "property": "Mössbauer parameters", "of": {"nucleus": "197Au"}, "method": {"name": "r²SCAN", "program": "dft", "known_error": "Those of linear gold(I) were 11 to 38% too small, and those of square-planar gold(III) up to 1.9 mm/s off, most of all where the measured one is near zero."}, "notes": ["Spin–orbit coupling is left out, which can move the gradients at and beside Au and In. In our tests it moved some heavy elements' by next to nothing, and Bi's in Bi₂Se₃ by over half."], "values": {"sites": {"Au1": {"isomer_shift_mm_per_s": null, "quadrupole_splitting_mm_per_s": 0.76, "Vzz_1e21_V_per_m2": 7.04, "asymmetry": 0.33, "Vzz_axis": "at right angles to c"}, "Au2": {"isomer_shift_mm_per_s": null, "quadrupole_splitting_mm_per_s": 0.67, "Vzz_1e21_V_per_m2": 6.15, "asymmetry": 0.41, "Vzz_axis": "at right angles to c"}}}, "structure": {"cell": {"a": 8.798, "c": 4.099}, "sites": [["Cu", "2a", 0, 0, 0], ["Au", "4f", 0.3501, 0.3501, 0], ["Au", "8i", -0.0005, 0.6727, 0], ["In", "4g", 0.3267, 0.6733, 0]], "relaxed_in": "r²SCAN", "starting_structure": "a calculated one from the Alexandria database"}, "ground_state": {"method": "r²SCAN", "program": "dft", "energy_above_hull_meV_per_atom": 23, "magnetic_order": "none"}, "notes_on_the_results": {"notes": ["The parameters are for atoms at rest. Velocities are for the γ ray of 77.3 keV. The splitting has the sign of eQVzz, for the ground level's tabulated quadrupole moment Q of +547 mb (Stone, IAEA, INDC(NDS)-0833, 2021). A site's number counts its element's sites in the structure's order.", "At Au1 the isomer shift comes out as +0.60 mm/s.", "At Au2 the isomer shift comes out as +0.45 mm/s.", "By Löwdin's projections in the DFT code, Au1's d orbitals hold 9.71 electrons, and dxy + dx²−y² − (dxz + dyz)/2 − dz² is 0.00, with z along the axis of Vzz; Au2's d orbitals hold 9.73 electrons, and dxy + dx²−y² − (dxz + dyz)/2 − dz² is +0.02, with z along the axis of Vzz. These counts move charge from anions to cations, so they compare only between sites with like neighbours, and to about 0.03 electron. A positive imbalance makes Vzz more positive, but uneven p orbitals, which aren't counted, often outweigh it.", "The isomer shift is against a source in Pt, from the density at the nucleus by a straight line that is fitted to the measured shifts of 12 sites. It misses those by nearly a fifth of their range, so the shift isn't given as a value."]}, "run_times": {"this_property": ["r²SCAN single point with electric field gradients (18 atoms, 550 k-points): 2.6 min on 4 vCPUs (Intel Xeon).", "r²SCAN single point with electric field gradients on a coarser k-mesh as a check (18 atoms, 256 k-points): 40 s on 4 vCPUs (Intel Xeon).", "r²SCAN single point (18 atoms, 256 k-points): 1.8 min on 4 vCPUs (Intel Xeon).", "Together these used 20 vCPU-minutes."]}}